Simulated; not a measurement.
{"formula": "Fr3Lu(PO4)2", "space_group": "P-3m1", "property": "band gap", "method": {"name": "HSE06, without phonons or spin–orbit coupling, but for the values that name the coupling", "program": "dft"}, "notes": ["The change that spin–orbit coupling makes to the gap is from HSE06 made self-consistent with it.", "The remaining notes are on the crystal's structure and ground state.", "Nearly all the compounds of Fr from which the hull is built are copies of like elements' compounds, so a missing competing phase is likelier than usual."], "structure": {"cell": {"a": 5.768, "c": 8.76}, "sites": [["Fr", "1a", 0, 0, 0], ["Fr", "2d", "1/3", "2/3", 0.2264], ["Lu", "1b", 0, 0, 0.5], ["P", "2d", "1/3", "2/3", 0.6967], ["O", "2d", "1/3", "2/3", 0.8714], ["O", "6i", 0.1865, 0.8135, 0.6382]], "relaxed_in": "r²SCAN", "starting_structure": "a guess, made by putting other elements into a known structure and scaling its cell"}, "values": {"band_gap_eV": 6.08, "gap_type": "indirect", "valence_top_at": "A", "conduction_bottom_at": "Γ", "least_direct_gap_eV": 6.22, "least_direct_gap_at": "Γ", "band_gap_with_spin_orbit_eV": 6.08, "least_direct_gap_with_spin_orbit_eV": 6.21}, "ground_state": {"method": "r²SCAN", "program": "dft", "energy_above_hull_meV_per_atom": 0, "band_gap_eV": 5.18, "band_gap_with_spin_orbit_eV": 5.17, "magnetic_order": "none"}, "notes_on_the_results": {"on_the_method": {"known_error": "In our tests on 19 crystals other than halides to which it gave over 6 eV, HSE06 missed the measured gap, mostly an edge of absorption, by 0.65 eV on average, and was usually too narrow."}}, "run_times": {"this_property": ["HSE06 single point with band energies, 2 runs (14 atoms): 12 s (18 k-points, bands at 1 k-point) and 26 s (36 k-points, bands at 4 k-points) on 16 vCPUs (Intel Xeon).", "HSE06+SOC single point with band energies (14 atoms, 18 k-points, bands at 1 k-point): 6.1 min on 32 vCPUs (Intel Xeon).", "Together these used 3.4 vCPU-hours."]}}